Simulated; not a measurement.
{"formula": "C22H32CoN2O10", "space_group": "P1", "property": "refractive index and optical absorption", "method": {"name": "r²SCAN+rVV10 by independent particles, moved to HSE06's gap, without excitons, local fields, phonons or spin–orbit coupling", "program": "dft", "known_error": "We have no test on magnets, and in our tests on 54 other crystals with direct gaps over 1.2 eV, it missed the refractive index measured below the gap by 3% on average."}, "notes": ["The onsets share the error of HSE06's gap. In our tests on 44 magnetic insulators of 3d metals, HSE06 missed the measured gap, mostly an edge of absorption, by 0.7 eV on average, and was usually too wide.", "Coordinates of k are in the reciprocal axes of the conventional cell.", "The remaining notes are on the crystal's structure and ground state.", "Without a U, the gap in r²SCAN+rVV10 of a compound with moments on an open d shell can be several times too narrow.", "r²SCAN+rVV10 can choose the wrong magnetic order, or give one to a crystal that really has none."], "caution": "Some of these results are doubtful; see the notes after them.", "values": {"refractive_index_at_long_wavelengths": 1.64, "electronic_permittivity": 2.68, "refractive_index_at_589_nm": 1.66, "refractive_index_at_589_nm_by_polarisation": {"at 26° from b": 1.57, "at 32° from a": 1.67, "at 36° from c": 1.72}, "birefringence_at_long_wavelengths": 0.135, "birefringence_at_589_nm": 0.146, "abbe_number": 48, "onset_of_direct_absorption_at_1_per_μm_eV": 5.69, "onset_above_band_gap_eV": 1.54, "onset_of_direct_absorption_at_10_per_μm_eV": 6.1, "direct_absorption_at_589_nm_per_μm": 0, "efficiency_of_an_ideal_solar_cell_0.5_μm_thick_by_direct_absorption_percent": 0.0}, "structure": {"cell": {"a": 7.038, "b": 7.329, "c": 11.218, "alpha": 85.43, "beta": 75.92, "gamma": 85.77}, "sites": [["N", "1a", -0.01, -0.0002, 0.0001], ["N", "1a", 0.1714, 0.2119, 0.2982], ["H", "1a", -0.017, 0.2536, 0.9006], ["H", "1a", 0.0896, 0.7446, 0.5975], ["H", "1a", 0.0592, 0.0644, 0.8069], ["H", "1a", 0.1066, 0.1483, 0.4918], ["H", "1a", 0.0997, 0.4726, 0.3751], ["H", "1a", 0.1336, 0.8504, 0.3899], ["H", "1a", 0.1277, 0.785, 0.8847], ["H", "1a", 0.1385, 0.3586, 0.7044], ["H", "1a", 0.2504, 0.4756, 0.2249], ["H", "1a", 0.2807, 0.3704, 0.9927], ["H", "1a", 0.3652, 0.0249, 0.8922], ["H", "1a", 0.3872, 0.5762, 0.4261], ["H", "1a", 0.4096, 0.0239, 0.3075], ["H", "1a", 0.4211, 0.2381, 0.3698], ["H", "1a", 0.3751, 0.8791, 0.6661], ["H", "1a", 0.4693, 0.2215, 0.2075], ["H", "1a", 0.4205, 0.7433, 0.2222], ["H", "1a", 0.5112, 0.7045, 0.8283], ["H", "1a", 0.5516, 0.523, 0.039], ["H", "1a", 0.6186, 0.6621, 0.2545], ["H", "1a", 0.5946, 0.9812, 0.4676], ["H", "1a", 0.6695, 0.2008, 0.8207], ["H", "1a", 0.6917, 0.5026, 0.4735], ["H", "1a", 0.7155, 0.9229, 0.1081], ["H", "1a", 0.7439, 0.4381, 0.0807], ["H", "1a", 0.7131, 0.1427, 0.0287], ["H", "1a", 0.731, 0.941, 0.9471], ["H", "1a", 0.801, 0.5744, 0.88], ["H", "1a", 0.8598, 0.3537, 0.629], ["H", "1a", 0.9072, 0.8121, 0.2808], ["H", "1a", 0.9024, 0.2155, 0.4289], ["H", "1a", 0.9585, 0.7154, 0.0184], ["Co", "1a", 0.0867, 0.0981, 0.1497], ["C", "1a", -0.0018, 0.939, 0.4044], ["C", "1a", 0.0427, 0.1359, 0.413], ["C", "1a", 0.071, 0.1238, 0.8916], ["C", "1a", 0.0741, 0.8105, 0.9823], ["C", "1a", 0.1256, 0.4106, 0.2866], ["C", "1a", 0.2344, 0.7539, 0.0484], ["C", "1a", 0.2829, 0.1571, 0.888], ["C", "1a", 0.2968, 0.3513, 0.689], ["C", "1a", 0.3805, 0.1716, 0.2962], ["C", "1a", 0.3915, 0.2651, 0.7752], ["C", "1a", 0.4052, 0.4353, 0.5799], ["C", "1a", 0.5327, 0.8525, 0.6515], ["C", "1a", 0.5955, 0.267, 0.7535], ["C", "1a", 0.6089, 0.433, 0.557], ["C", "1a", 0.6078, 0.7584, 0.7441], ["C", "1a", 0.6547, 0.91, 0.5397], ["C", "1a", 0.7018, 0.3507, 0.6452], ["C", "1a", 0.7741, 0.002, 0.0221], ["C", "1a", 0.8102, 0.7199, 0.7239], ["C", "1a", 0.8568, 0.873, 0.5209], ["C", "1a", 0.9337, 0.7805, 0.613], ["C", "1a", 0.9516, 0.4542, 0.2306], ["O", "1a", 0.2748, 0.8628, 0.1201], ["O", "1a", 0.2855, 0.2357, 0.0024], ["O", "1a", 0.3033, 0.5163, 0.5004], ["O", "1a", 0.3159, 0.5975, 0.0304], ["O", "1a", 0.4789, 0.6903, 0.2886], ["O", "1a", 0.6878, 0.4764, 0.0106], ["O", "1a", 0.8693, 0.612, 0.2391], ["O", "1a", 0.8959, 0.62, 0.8045], ["O", "1a", 0.8994, 0.3308, 0.1741], ["O", "1a", 0.9187, 0.9412, 0.2978]], "relaxed_in": "r²SCAN+rVV10", "starting_structure": "a measured one from the Crystallography Open Database"}, "ground_state": {"method": "r²SCAN+rVV10", "program": "dft", "energy_above_hull_meV_per_atom": 148, "magnetic_order": "ferromagnetic", "kind_of_order_is_decided_in_this_method": false}, "notes_on_the_results": {"notes": ["Every transition is moved up by 2.16 eV, which makes the least direct gap 4.16 eV, as in HSE06. That is also its band gap, to within 0.02 eV.", "The transition across r²SCAN+rVV10's least direct gap, at the zone-boundary point k = (0.5, 0, 0.5), is forbidden or nearly so: its Kane energy 2|p|²/m is under 0.01 eV. The first transition at that point whose mean Kane energy is 1 eV or more lies 2.53 eV higher.", "Direct absorption that is under 1 per μm, but can still matter in a thick piece, begins at the least direct gap of 4.16 eV.", "Some polarisation reaches 1 per μm at 5.67 eV, and at 6.12 eV all of them do, a spread of 0.45 eV. The first polarisation lies at 42° from a and the last at 17° from b, 88° apart. In between, the strongest absorption falls back to 1.7 per μm, at 6.04 eV.", "Up to 11 eV, the mean ε₂, smoothed by 0.1 eV, has peaks of 2.6 at 7.2 eV, 2.5 at 7.9 eV and 1.4 at 9.1 eV.", "The shift exceeds the gap that it corrects, so the strength of the absorption near the edge is uncertain. Where that absorption is strong, the index is uncertain too, even at long wavelengths. In a magnet one shift for all transitions is crude, and those within an ion's own shell, which colour many such crystals, are missing.", "The remaining notes are on the crystal's structure and ground state.", "Its volume ends 6% smaller than in the measured structure from which it began. The calculation leaves out thermal and zero-point expansion.", "The magnetic order is undecided, since the lowest states are too close to rank with confidence. The spins lie 7.0 Å or more apart and hardly couple, so they would be paramagnetic at all but the lowest temperatures."]}, "run_times": {"this_property": ["HSE06 single point with band energies (67 atoms, 18 k-points, bands at 6 k-points, spin-polarised): 2.3 min on 32 vCPUs (Intel Xeon).", "r²SCAN+rVV10 single point with independent-particle optics (67 atoms, 90 k-points, 45-point k-mesh for the optics, 256 bands, k·p interpolation between the k-points, spin-polarised): 7.3 min on 16 vCPUs (Intel Xeon).", "r²SCAN+rVV10 single point with independent-particle optics (67 atoms, 90 k-points, 1 k-point for the optics, 89 empty bands, spin-polarised): 5.0 min on 16 vCPUs (AMD EPYC).", "Together these used 4.5 vCPU-hours."]}}